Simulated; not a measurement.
{"formula": "Ca3Zn", "space_group": "Pnma", "property": "orbital make-up of the electronic states", "method": {"name": "r²SCAN, with Löwdin's projections of the states", "program": "our DFT code", "known_error": "In our tests on 61 crystals, our DFT code and VASP agreed within 0.05 eV on a centre and 1 point on a share nine times in ten, but another choice of orbitals often changes a share by 10 to 60% of itself, and typically moves a centre by 0.1 eV, or by 0.3 for an early metal's d and 0.7 for a metal's p."}, "notes": ["Our DFT code projects the states on free atoms' orbitals, made orthogonal by Löwdin's method, and our own script averages over energy, so counts and shares are approximate.", "A shell's centre is the mean energy of the middle 80% of its filled states, over all its element's atoms, and its marks are the means around their 10% and 90% points. Its count includes its share of the bonds, so a formally empty shell has one too.", "In our tests against measurement (in arXiv:1505.05245 and arXiv:2007.11150), r²SCAN put the d states of Zn and Cd 1.6 to 3.2 eV too high.", "Energies are from the Fermi level, and states are counted down to −17 eV. A shell may have gaps between its marks, so its centre is a mean and needn't be a level. Weight in a distant band can pull a mark far out, and the centre too.", "Densities of states are of both spins, and are converged to about 5%, except beside narrow peaks and in dips. Those at the Fermi level are averaged over about 0.1 eV, so beside a steep edge they take in its tail.", "The rest of the states lies in shells that aren't named, such as most elements' outer s, or in no orbital, as between the atoms. Most metals' empty p shells aren't projected on, so their neighbours' counts and shares take in part of that weight.", "The empty d shell of Ca is projected on for the shares, and not for the counts.", "The d shell of Ca is wide enough to take in part of the neighbours' states, so its weight at the Fermi level can be too high."], "structure": {"cell": {"a": 7.916, "b": 10.221, "c": 6.805}, "sites": [["Ca", "4c", 0.0335, 0.25, 0.1371], ["Ca", "8d", 0.1772, 0.0625, 0.66], ["Zn", "4c", 0.381, 0.25, 0.9435]], "relaxed_in": "r²SCAN", "starting_structure": "a guess, made by putting other elements into another crystal's structure, and relaxing or resizing it with learned potentials"}, "values": {"filled_shells": {"Zn 3d": {"electrons_per_atom": 10.0, "centre_eV": -7.27, "lower_mark_eV": -7.3, "upper_mark_eV": -7.2}}, "states_at_the_fermi_level_per_eV_per_atom": 0.93, "mean_states_per_eV_per_atom_in_ranges_from_the_fermi_level": {"−1.5 to 0 eV": 0.61, "−0.3 to 0 eV": 0.88, "0 to 0.3 eV": 1.11, "0 to 1.5 eV": 1.09}, "shares_at_the_fermi_level_percent": {"Ca 3d": 61, "the rest": 39}, "states_at_the_fermi_level_per_eV_per_atom_of_its_element": {"Ca 3d": 0.76, "Zn 3d": 0.004}}, "ground_state": {"method": "r²SCAN", "program": "our DFT code", "energy_above_hull_meV_per_atom": 5, "magnetic_order": "none"}, "notes_on_the_results": {"notes": ["Within 1.5 eV of the Fermi level the density of states, per eV and atom and averaged over about 0.1 eV, is highest (1.30) at +0.85 eV. Within 1.5 eV of the Fermi level it is lowest (0.39) at −1.20 eV."]}, "run_times": {"this_property": ["Our DFT code, r²SCAN single point with density of states, 2 runs (16 atoms, 100 k-points, 630-point k-mesh for the density of states): 43 to 63 s each on 16 vCPUs (AMD EPYC).", "Of these, the runs added for the analysis of the shells (methods run: r²SCAN) used 17 vCPU-minutes.", "Of these, the runs added for the analysis of the Fermi level (methods run: r²SCAN) used 11 vCPU-minutes.", "A calculation may also rest on runs that weren't added for it."]}}